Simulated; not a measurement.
{"series": "Knocking Al, kicked with any ligands of its own, off bare Al(111), along the normal, after a modification (1 in the cell, or 1.2 per nm²)", "what_changes": "the modifier, and with it the site", "about": "These values are gathered from the members' own records, and the series may have further members that aren't given here. A pair of members is compared in the methods that have both. The methods disagree on it if two put it in opposite orders, each by more than any stated margin, and it's otherwise too close to tell if one is within that margin. Signs are counted likewise. A percentage is null where the mean size is within the margin. Agreement between methods doesn't show that they're right.", "quantities": [{"quantity": "the least kick that takes it off, in eV", "methods_and_checks": ["Molecular dynamics in r²SCAN in VASP, on few k-points, with each threshold found to within 3%. Where surfaces are compared, each has one site, chosen for its few bonds to the host, and beside a foreign atom if any is. It needn't be the easiest site. A group's atoms all get the same velocity, and the threshold for a recoil of just one of them could be quite different. A sample was searched again in other functionals. Three thresholds in r²SCAN were checked against electron-beam damage. A threshold's largest part is the energy to free an atom, which was checked by 24 elements' cohesive energies, without zero-point or spin–orbit terms. In r²SCAN those are a mean of 0.36 eV (6%) off, and the differences between elements 0.51 eV (25%), of which 94% have the right sign. The three thresholds meet the marks that were set beforehand, but those differences miss theirs, of 20%, so a comparison between elemental solids is rough."], "members": [{"member": "added Br: AlBr from atom 58, with 6 bonds to Al", "r²SCAN": 2.87}, {"member": "added Cl: AlCl from atom 50, with 6 bonds to Al", "r²SCAN": 2.79}, {"member": "added F: AlF from atom 56, with 6 bonds to Al", "r²SCAN": 2.56}, {"member": "added H: AlH from atom 56, with 11 bonds to Al", "note": "Al leaves.", "r²SCAN": 4.51}, {"member": "added O: Al from atom 54, with 10 bonds to Al and O", "r²SCAN": 5.09}]}, {"quantity": "the frozen removal energy, in eV", "methods_and_checks": ["In VASP, on few k-points. The energy to take the kicked atoms far away with every atom frozen, theirs and the slab's, as single points on the r²SCAN structure. The slab and the free atoms are each neutral, and each the lowest that a few starting spins led to. The other methods start from r²SCAN's electronic states, and only rVV10 has long-range dispersion. Nothing relaxes, so it's more than a desorption energy. It can't be measured."], "members": [{"member": "added Br: AlBr from atom 58, with 6 bonds to Al", "r²SCAN": 2.49, "r²SCAN+rVV10": 2.74, "PBEsol": 2.64, "RPBE": 1.88}, {"member": "added Cl: AlCl from atom 50, with 6 bonds to Al", "r²SCAN": 2.43, "r²SCAN+rVV10": 2.66, "PBEsol": 2.56, "RPBE": 1.83}, {"member": "added F: AlF from atom 56, with 6 bonds to Al", "r²SCAN": 2.3, "r²SCAN+rVV10": 2.48, "PBEsol": 2.39, "RPBE": 1.75}, {"member": "added H: AlH from atom 56, with 11 bonds to Al", "r²SCAN": 3.54, "r²SCAN+rVV10": 3.73, "PBEsol": 3.73, "RPBE": 2.83}, {"member": "added O: Al from atom 54, with 10 bonds to Al and O", "r²SCAN": 4.95, "r²SCAN+rVV10": 5.11, "PBEsol": 5.1, "RPBE": 4.17}], "agreement": {"margin": 0.1, "all methods": {"on_each_member's_sign": {"agree": 5, "disagree": 0}, "on_each_pair's_order": {"agree": 8, "disagree": 0, "too_close_to_tell": 2}}, "r²SCAN+rVV10 against r²SCAN": {"on_each_member's_sign": {"agree": 5, "disagree": 0}, "on_each_pair's_order": {"agree": 9, "disagree": 0, "too_close_to_tell": 1}, "mean_difference": 0.202, "mean_absolute_difference_as_percent_of_the_mean_size": 6.4, "mean_absolute_difference_in_changes_between_members_as_percent_of_their_mean_size": 3.6}, "PBEsol against r²SCAN": {"on_each_member's_sign": {"agree": 5, "disagree": 0}, "on_each_pair's_order": {"agree": 9, "disagree": 0, "too_close_to_tell": 1}, "mean_difference": 0.142, "mean_absolute_difference_as_percent_of_the_mean_size": 4.5, "mean_absolute_difference_in_changes_between_members_as_percent_of_their_mean_size": 3.4}, "RPBE against r²SCAN": {"on_each_member's_sign": {"agree": 5, "disagree": 0}, "on_each_pair's_order": {"agree": 8, "disagree": 0, "too_close_to_tell": 2}, "mean_difference": -0.65, "mean_absolute_difference_as_percent_of_the_mean_size": 20.7, "mean_absolute_difference_in_changes_between_members_as_percent_of_their_mean_size": 8.9}}}]}